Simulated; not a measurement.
{"formula": "CaF2", "space_group": "Pnma", "property": "thermal expansion", "method": {"name": "the quasi-harmonic approximation to first order (Grüneisen's relation), by finite displacements in r²SCAN", "program": "The DFT code for the forces and stresses, with our own scripts for the phonons and their sums", "known_error": "In our test of r²SCAN on 31 insulators without moments, mostly simple and all bonded in three dimensions, the mean coefficient near 300 K was typically 9% from the measured one, and nine in ten were within 20%, while the seven whose axes were compared, all uniaxial, were typically 1 × 10⁻⁶/K off along an axis and 4 at worst, which a crystal that expands more may exceed."}, "notes": ["The phonons are frozen waves at 6 special wavevectors, in supercells of up to 48 atoms, with the crystal pulled and pushed by up to 0.8%.", "The modes and the stiffness are kept as at 0 K, so above 300 K a real crystal's coefficient usually rises further than these do.", "The full quasi-harmonic approximation, which lets the crystal soften as it swells, tends to overshoot in insulators. Here the full approximation takes each frequency as a straight line in the strain. In our test on seven cubic crystals, a fifth to a third of its rise over the first-order value came from that simplification.", "The listed modes are at the volume of 0 K, and their Grüneisen parameters are for pressure from all sides. A single mode's is less sure than a group's, above all at a low frequency.", "Left out are defects, melting and other changes of phase, and any anharmonicity beyond the modes' shift with strain.", "A mean coefficient is over the directions, and at one temperature unless a range is named. The bulk moduli are Reuss's bound. Those at 0 and 300 K are the static lattice's at those temperatures' volumes, so they have only the softening that comes from swelling. The modes are grouped by frequency, and their Grüneisen parameters are weighted by heat capacity. Those, the thermal pressures and any compliances are at the volume of 0 K with zero-point motion, and the mean coefficient is the thermal pressure over three times the modulus there.", "Wavevectors q are in the reciprocal axes of the conventional cell.", "The remaining notes are on the crystal's structure and ground state.", "A real form can lie above another if it is made at high pressure or temperature. DFT can also misrank two forms, as r²SCAN puts rutile above anatase, and hcp Co above bcc.", "The gap of a halide in r²SCAN is typically 25 to 35% too narrow, by our tests."], "caution": "Some of these results are doubtful; see the notes after them.", "values": {"mean_linear_expansion_at_300_K_1e-6_per_K": 19.8, "expansion_by_axis_at_300_K_1e-6_per_K": {"a": 28, "b": 23, "c": 8.1}, "thermal_pressure_by_axis_at_300_K_MPa_per_K": {"a": 5.7, "b": 4.6, "c": 4.0}, "compliances_at_0_K_per_TPa": {"S11": 8.34, "S22": 10.1, "S33": 8.43, "S12": -2.19, "S13": -2.41, "S23": -2.57}, "mean_linear_expansion_by_temperature_1e-6_per_K": {"100 K": 10.2, "200 K": 17.3, "300 K": 19.8, "400 K": 21, "500 K": 21, "700 K": null, "1000 K": null, "1300 K": null}, "mean_linear_expansion_from_300_to_1000_K_1e-6_per_K": null, "fully_quasi_harmonic_expansion_at_300_K_1e-6_per_K": 22, "mean_gruneisen_parameter_at_300_K": 1.62, "mean_frequency_by_third_of_the_modes_cm-1": {"lowest": 144, "middle": 251, "highest": 360}, "gruneisen_parameter_by_third_of_the_modes": {"lowest": 2.0, "middle": 1.4, "highest": 1.4}, "part_of_mean_expansion_by_third_of_the_modes_1e-6_per_K": {"lowest": 8.9, "middle": 5.7, "highest": 5.2}, "thermal_pressure_at_300_K_MPa_per_K": 4.7, "zero_point_swelling_percent_of_volume": 1.1, "volume_at_300_K_Å3_per_atom": 12.54, "density_at_300_K_g_per_cm3": 3.45, "static_bulk_modulus_GPa": 85, "bulk_modulus_at_0_K_GPa": 80, "bulk_modulus_at_300_K_GPa": 75, "heat_capacity_at_constant_pressure_at_300_K_J_per_K_mol_atoms": 22.5, "specific_heat_at_300_K_J_per_g_K": 0.864, "calculated_wavevectors": [{"at": "q = (0, 0, 1/2)", "percent_of_zone": 12.5, "modes_as_cm-1_and_gruneisen_parameter": [[52, 3.0], [52, 3.0], [78, 3.0], [78, 3.0], [123, 4.4], [123, 4.4], [147, 1.6], [147, 1.6], [181, 0.98], [181, 0.98], [206, 1.84], [206, 1.84], [213, 1.79], [213, 1.79], [220, 1.35], [220, 1.35], [243, 1.2], [243, 1.2], [256, 0.92], [256, 0.92], [278, 1.27], [278, 1.27], [305, 1.89], [305, 1.89], [310, 1.87], [310, 1.87], [329, 0.77], [329, 0.77], [333, 1.12], [333, 1.12], [350, 1.78], [350, 1.78], [379, 1.42], [379, 1.42], [478, 1.17], [478, 1.17]]}, {"at": "q = (1/2, 0, 1/2)", "percent_of_zone": 12.5, "modes_as_cm-1_and_gruneisen_parameter": [[100, 2.4], [100, 2.4], [115, 1.3], [115, 1.3], [128, 3.3], [128, 3.3], [129, 0.5], [129, 0.5], [160, 2.1], [160, 2.1], [187, 2.5], [187, 2.5], [211, 1.85], [211, 1.85], [212, 1.38], [212, 1.38], [236, 0.97], [236, 0.97], [245, 1.09], [245, 1.09], [263, 1.42], [263, 1.42], [301, 1.35], [301, 1.35], [317, 1.84], [317, 1.84], [341, 1.2], [341, 1.2], [342, 1.41], [342, 1.41], [347, 1.78], [347, 1.78], [432, 1.15], [432, 1.15], [441, 1.04], [441, 1.04]]}, {"at": "q = (0, 1/4, 1/2)", "percent_of_zone": 25.0, "modes_as_cm-1_and_gruneisen_parameter": [[91, 3.3], [91, 3.3], [112, 1.3], [112, 1.3], [141, 3.3], [141, 3.3], [156, 1.6], [156, 1.6], [179, 1.8], [179, 1.8], [193, 1.21], [193, 1.21], [227, 1.33], [227, 1.33], [243, 1.46], [243, 1.46], [250, 1.53], [250, 1.53], [260, 1.21], [260, 1.21], [265, 1.07], [265, 1.07], [273, 1.27], [273, 1.27], [309, 1.37], [309, 1.37], [327, 1.17], [327, 1.17], [335, 1.89], [335, 1.89], [358, 1.78], [358, 1.78], [378, 1.36], [378, 1.36], [446, 1.04], [446, 1.04]]}, {"at": "q = (1/2, 1/4, 1/2)", "percent_of_zone": 25.0, "modes_as_cm-1_and_gruneisen_parameter": [[112, 2.2], [112, 2.2], [123, 2.3], [123, 2.3], [141, 2.1], [141, 2.1], [143, 1.1], [143, 1.1], [177, 0.87], [177, 0.87], [179, 2.3], [179, 2.3], [206, 1.62], [206, 1.62], [227, 1.45], [227, 1.45], [244, 1.52], [244, 1.52], [257, 1.41], [257, 1.41], [269, 1.22], [269, 1.22], [289, 1.31], [289, 1.31], [305, 1.56], [305, 1.56], [323, 1.72], [323, 1.72], [341, 1.48], [341, 1.48], [368, 1.59], [368, 1.59], [411, 1.09], [411, 1.09], [422, 1.06], [422, 1.06]]}, {"at": "q = (0, 1/2, 1/2)", "percent_of_zone": 12.5, "modes_as_cm-1_and_gruneisen_parameter": [[114, 2.5], [114, 2.5], [128, 2.1], [128, 2.1], [156, 1.4], [156, 1.4], [163, 1.2], [163, 1.2], [173, 2.12], [173, 2.12], [184, 2.06], [184, 2.06], [213, 1.08], [213, 1.08], [228, 1.61], [228, 1.61], [235, 1.12], [235, 1.12], [270, 0.97], [270, 0.97], [289, 1.16], [289, 1.16], [299, 1.66], [299, 1.66], [307, 1.2], [307, 1.2], [320, 1.73], [320, 1.73], [342, 1.66], [342, 1.66], [358, 1.94], [358, 1.94], [390, 0.98], [390, 0.98], [397, 1.17], [397, 1.17]]}, {"at": "q = (1/2, 1/2, 1/2)", "percent_of_zone": 12.5, "modes_as_cm-1_and_gruneisen_parameter": [[101, 2.5], [101, 2.5], [101, 2.5], [101, 2.5], [163, 1.4], [163, 1.4], [163, 1.4], [163, 1.4], [185, 1.6], [185, 1.6], [185, 1.6], [185, 1.6], [206, 1.55], [206, 1.55], [206, 1.55], [206, 1.55], [255, 1.24], [255, 1.24], [255, 1.24], [255, 1.24], [292, 1.76], [292, 1.76], [292, 1.76], [292, 1.76], [320, 1.7], [320, 1.7], [320, 1.7], [320, 1.7], [356, 1.11], [356, 1.11], [356, 1.11], [356, 1.11], [390, 1.26], [390, 1.26], [390, 1.26], [390, 1.26]]}]}, "measured": ["The measured bulk modulus is 74 ± 5 GPa, at room temperature, by x-ray diffraction under pressure, on a powder (Dorfman et al., Physical Review B, 2010).", "Measured on CaF2 (Fm-3m): Grüneisen parameter 1.89 (345 K).", "Measured on CaF2 (Fm-3m): Grüneisen parameter 1.83.", "Measured on CaF2 (Fm-3m): Grüneisen parameter 1.7 (derived from expansion, compressibility and heat capacity).", "Measured: bulk modulus 74.5 GPa (PbCl2 type).", "Measured: bulk modulus 74 GPa (α-PbCl2 type, high-pressure phase, extrapolated to zero pressure).", "Measured on CaF2 (cubic, Fm-3m): density 3.18 g/cm³ (293 K).", "Measured on CaF2 (CaF2 type, Fm-3m): density 3.18 g/cm³.", "Measured on CaF2 (fluorite, Fm-3m): heat capacity 68.7 J/(mol K) (298 K).", "Measured on CaF2 (Fm-3m): heat capacity 66.3 J/(mol K) (300 K).", "Measured on CaF2 (fluorite, Fm-3m): heat capacity 66.9 J/(mol K) (single crystal, 296.5 K).", "Measured on CaF2 (Fm-3m): linear thermal expansion coefficient 19 10⁻⁶/K (293 K).", "Measured on CaF2 (Fm-3m): linear thermal expansion coefficient 18.9 10⁻⁶/K (Kodak Irtran 3).", "Measured on CaF2 (fluorite, Fm-3m): linear thermal expansion coefficient 19 10⁻⁶/K (273 to 373 K).", "Measured on CaF2 (Fm-3m): linear thermal expansion coefficient 19 10⁻⁶/K (approximate).", "Measured on CaF2 (Fm-3m): linear thermal expansion coefficient 18.9 10⁻⁶/K (300 K).", "Measured on CaF2 (cubic, Fm-3m): linear thermal expansion coefficient 18.85 10⁻⁶/K (single crystal, 300 K).", "Measured on CaF2 (Fm-3m): linear thermal expansion coefficient 19.5 10⁻⁶/K (293 K).", "Measured on CaF2 (fluorite, Fm-3m): linear thermal expansion coefficient 19.5 10⁻⁶/K (273 to 373 K).", "Measured on CaF2 (Fm-3m): volume 13.58 Å³/atom (diffraction).", "Measured on CaF2 (Fm-3m): volume 13.50 Å³/atom (100 K, diffraction).", "Measured on CaF2 (Fm-3m): volume 13.59 Å³/atom (diffraction)."], "structure": {"cell": {"a": 5.927, "b": 3.563, "c": 6.972}, "sites": [["Ca", "4c", 0.2492, 0.25, 0.111], ["F", "4c", 0.3573, 0.25, 0.426], ["F", "4c", 0.479, 0.25, 0.8355]], "relaxed_in": "r²SCAN", "starting_structure": "a calculated one from the Materials Project"}, "ground_state": {"method": "r²SCAN", "program": "dft", "energy_above_hull_meV_per_atom": 35, "magnetic_order": "none"}, "notes_on_the_results": {"notes": ["As a check, a set that samples the zone more coarsely (2 special wavevectors, in supercells of up to 24 atoms) gives a mean coefficient of 19.5 × 10⁻⁶/K and a mean Grüneisen parameter of 1.59, both at 300 K. Along an axis the two sets' coefficients differ by up to 1.0 × 10⁻⁶/K. Both sets were chosen by the learned potentials PET-OMAD and PET-MAD, which give 21.4 and 20.2 × 10⁻⁶/K for the mean coefficient at 300 K, on structures that the potentials relaxed and DFT didn't.", "By 700 K its length along an axis has changed by over 1.7%, beyond which this first-order theory isn't trusted. At face value, and if the crystal stays solid, its mean coefficients in 10⁻⁶/K are 21.7 at 700 K, 22.0 at 1000 K, 22.1 at 1300 K and an average of 21.4 from 300 to 1000 K, none of which is counted as a result.", "In the coarser set of wavevectors, the Grüneisen parameters of the groups of modes differ by up to 0.09, and their mean frequencies by up to 1%.", "No mode at these wavevectors has a negative Grüneisen parameter.", "In DFT the crystal has no imaginary mode at the wavevectors that were calculated for these numbers, near the volume that zero-point motion gives it. It is stable throughout the zone in the learned potentials PET-OMAD, PET-MAD and PET-OMat, on structures that the potentials relaxed and DFT didn't.", "A separate calculation of its harmonic spectrum, by frozen waves, found no imaginary mode at its own wavevectors.", "The remaining notes are on the crystal's structure and ground state.", "The crystal lies 35 meV per atom above another structure of this formula, a measured one (COD 2300449) in space group Fm-3m."]}, "run_times": {"this_property": ["The learned potential PET-OMAD, relaxation, and quasi-harmonic phonons in supercells (12-atom unit cell): 1.9 min on 4 vCPUs (AMD EPYC).", "The learned potential PET-MAD, relaxation, and quasi-harmonic phonons in supercells (12-atom unit cell): 2.6 min on 4 vCPUs (AMD EPYC).", "The learned potential PET-OMat, relaxation, and quasi-harmonic phonons in supercells (12-atom unit cell): 1.8 min on 4 vCPUs (AMD EPYC).", "r²SCAN single point, 130 runs: from 6 s (12 atoms, 168 k-points) to 44 s (24 atoms, 36 k-points) on 4 vCPUs (Intel Xeon), summing to 56 min.", "r²SCAN single point, 90 runs: from 5 s (24 atoms, 48 k-points) to 56 s (48 atoms, 3×3×3 k-mesh) on 16 vCPUs, summing to 27 min.", "Together these used 11 vCPU-hours."]}}